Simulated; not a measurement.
{"formula": "Cd2GeSiP4", "space_group": "I-4", "property": "lattice thermal conductivity", "of": {"temperature_K": 600}, "method": {"name": "the phonons' Boltzmann equation with three-phonon, four-phonon and isotope scattering, and wave-like tunnelling between branches, on forces from r²SCAN", "program": "The DFT code, phono3py 4.13 and FourPhonon 1.3, with our own scripts for the force constants", "known_error": "In our test of r²SCAN near 300 K on 44 crystals that are bonded in three dimensions, it lay typically 13% above single crystals' measured values and 50% above polycrystals', and one in ten was off by a factor of 2."}, "notes": ["Ge and Si are ordered here on sites with like surroundings, over which a real sample may mix them at random. The conductivity is the ordered model's. Scattering by disorder is left out, so the disordered alloy's may be several times lower, above all where it mixes unlike masses.", "The conductivity is a mean over directions, for the perfect lattice as it is at 0 K, whether or not that survives to this temperature.", "The force constants were fitted to the forces in 178 randomly displaced supercells, with Born charges found by perturbation theory with r²SCAN.", "The strongest bonds set the cubic forces' share, which says little of a loosely held atom.", "The carriers' medians are weighted by the heat that each mode carries, and that of the free path needn't be the product of the other two. These medians follow whichever modes still carry the heat, so more scattering can raise them.", "Branches are counted from the lowest at each wavevector.", "The phonons' mesh has 1,210 wavevectors, and a listed mode's share of the heat is that of all its equivalent wavevectors together. The modes nearest Γ also stand for the longer waves that the mesh misses, so their shares, and those of the lowest frequencies, depend on the mesh. The four-phonon rates are sampled at random, so the lifetime and share of a mode that is scattered mostly that way can be far off.", "Tunnelling between branches is in the conductivity, and is left out of the shares of the heat and of the medians. Tunnelling isn't calculated again for any figure in grains, with one isotope or without four-phonon scattering.", "The grains' walls are taken to scatter every phonon.", "Wavevectors q are in the reciprocal axes of the conventional cell.", "The remaining notes are on the crystal's structure and ground state.", "The gap in r²SCAN is typically 20 to 30% too narrow, by our tests."], "values": {"conductivity_W_per_m_K": 5.7, "conductivity_by_axis_W_per_m_K": {"a": 5.8, "b": 5.8, "c": 5.4}, "isotopically_pure_conductivity_W_per_m_K": 5.7, "conductivity_in_100_nm_grains_W_per_m_K": 2.2, "lattice_thermal_diffusivity_mm2_per_s": 3.1, "isochoric_heat_capacity_MJ_per_m3_K": 1.83, "heat_carriers": {"median_free_path_nm": 210, "median_speed_km_per_s": 2.7, "median_lifetime_ps": 60, "percent_of_heat_capacity_that_carries_half_the_heat": 0.22}, "frequency_below_which_heat_is_carried_cm-1": {"50%": 34, "90%": 74}, "percent_of_heat_by_frequency_cm-1": {"0 to 20": 16, "20 to 40": 45, "40 to 60": 26, "60 to 80": 5, "80 to 100": 3, "100 to 120": 1, "over 120": 4}, "percent_of_heat_by_branch": {"1": 33, "2": 27, "3": 28, "4": 1, "5": 3, "6": 2, "7 to 24": 5}, "modes_that_carry_the_most_heat": [{"branch": 3, "at": "q = (1/11, 0, 0)", "equivalent_wavevectors": 4, "frequency_cm-1": 28, "speed_km_per_s": 5.2, "lifetime_ps": 160, "percent_of_heat": 10.1}, {"branch": 3, "at": "q = (0, 0, 1/5)", "equivalent_wavevectors": 2, "frequency_cm-1": 30, "speed_km_per_s": 4.6, "lifetime_ps": 170, "percent_of_heat": 5.5}, {"branch": 3, "at": "q = (1/11, 0, 1/5)", "equivalent_wavevectors": 8, "frequency_cm-1": 44, "speed_km_per_s": 4.8, "lifetime_ps": 46, "percent_of_heat": 5.0}, {"branch": 2, "at": "q = (1/11, 0, 0)", "equivalent_wavevectors": 4, "frequency_cm-1": 19, "speed_km_per_s": 3.3, "lifetime_ps": 180, "percent_of_heat": 4.9}, {"branch": 1, "at": "q = (1/11, 0, 1/5)", "equivalent_wavevectors": 8, "frequency_cm-1": 19, "speed_km_per_s": 2.3, "lifetime_ps": 200, "percent_of_heat": 4.8}, {"branch": 3, "at": "q = (1/11, 1/11, 0)", "equivalent_wavevectors": 4, "frequency_cm-1": 41, "speed_km_per_s": 5.2, "lifetime_ps": 60, "percent_of_heat": 3.5}, {"branch": 2, "at": "q = (1/11, 0, 1/5)", "equivalent_wavevectors": 8, "frequency_cm-1": 29, "speed_km_per_s": 3.2, "lifetime_ps": 65, "percent_of_heat": 3.2}, {"branch": 1, "at": "q = (1/11, 0, 0)", "equivalent_wavevectors": 4, "frequency_cm-1": 17, "speed_km_per_s": 3.2, "lifetime_ps": 120, "percent_of_heat": 3.0}], "heat_capacity_weighted_anharmonic_linewidth_percent_of_frequency": 2.1, "cubic_forces_at_classical_thermal_displacements_percent_of_harmonic": 24, "four_phonon_percent_of_heat_carrying_phonons_scattering": 18, "tunnelling_percent_of_conductivity": 2}, "structure": {"cell": {"a": 5.728, "c": 10.65}, "sites": [["Cd", "2a", 0, 0, 0], ["Cd", "2c", 0, 0.5, 0.25], ["Ge", "2b", 0, 0, 0.5], ["Si", "2d", 0, 0.5, 0.75], ["P", "8g", 0.2101, 0.2561, 0.628]], "relaxed_in": "r²SCAN", "starting_structure": "a calculated one from the Open Quantum Materials Database"}, "ground_state": {"method": "r²SCAN", "program": "dft", "energy_above_hull_meV_per_atom": 0, "magnetic_order": "none"}, "notes_on_the_results": {"notes": ["The conductivity would be 23% higher without four-phonon scattering, and unchanged in the relaxation-time approximation.", "Our own correction for the longest sound waves, which phono3py's mesh samples poorly, gives 20% of the conductivity.", "A separate calculation of its harmonic spectrum, by frozen waves, found no imaginary mode at its own wavevectors."]}, "run_times": {"this_property": ["Drawing of randomly displaced supercells: 2 s on 4 vCPUs (Intel Xeon).", "r²SCAN single point, 39 runs: from 6 s (40 atoms, 2×2×2 k-mesh) to 18 s (40 atoms, 16 k-points) on 16 vCPUs, summing to 5.3 min.", "r²SCAN single point, 143 runs: from 7 s (24 atoms, 18 k-points) to 2.2 min (32 atoms, 12 k-points) on 4 vCPUs, summing to 57 min.", "r²SCAN DFPT permittivity and Born charges with their ground state (8 atoms, 5×5×5 k-mesh, 5×5×5 k-mesh for the density and further k-points of its own for the field's response): 2.2 min on 4 vCPUs (Intel Xeon Platinum 8488C).", "phono3py and FourPhonon, phonon Boltzmann transport with three-phonon scattering and randomly sampled four-phonon processes, after a fit of force constants to given forces (8 atoms, 1,210 three-phonon q-points): 2.1 min on 16 vCPUs (Intel Xeon).", "Together these used 6.0 vCPU-hours."]}}